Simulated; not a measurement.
{"material": "Fm-3m NbC(100) on Cmcm ZrSi₂(010)", "family": "joints between two conductors", "design": {"substrate": "ZrSi2", "film": "NbC", "fit": 1}, "method": "One abrupt interface between two stoichiometric slabs in vacuum, at 0 K, with the film strained to the substrate. Indices are on the axes of each space group's standard setting. Each crystal was relaxed beforehand in r²SCAN+rVV10 in VASP. The learned potential PET-MAD ranked its faces and endings, and with D3 chose the arrangement, and but for magnetic metals and some other magnets set the film's thinning and inner displacements and each slab's far face, which DFT holds as they are. r²SCAN+rVV10 in our DFT code (PAW, 480 eV, dipole correction) relaxed up to 6 Å on each side of the interface, and the same atoms of each slab alone, for up to three pairs of endings. The values are those of the pair with the highest work of separation less the cost of its two cuts, which is the potential's less what the bare slabs gain in DFT. That pair's bare substrate is then looked up in a table, made once beforehand, of the slabs that this library's calculations relaxed for the same cut of that face. The lowest in the same cell and on the same k-mesh is taken, unless one on another mesh, or in a smaller cell that tiles this one, is clearly lower. Any with more paired anions is passed over. The table's slab is run as it stands, in this cell and on this k-mesh, and here it's 0.18 J/m² lower than the search's own. So the work of separation, the substrate's bare levels and the contact potential are that slab's. The bare film is the search's own, and may not be its lowest.", "check_against_measurements": {"summary": "The works were compared with published values for 30 pairs. The 6 pairs of solid elements, whose values rest on estimated surface energies, were 0.27 J/m² off (root mean square), but the 24 of a metal on a carbide, nitride or boride, mostly measured as liquid drops and then raised by 28% (the median by which the solid metals' calculated surface energies exceed their liquids' measured surface tensions), were 1.3 J/m² too high on average, and their differences hardly beat predicting none (1.15 against 1.26 J/m²). The work functions of 41 faces, nearly all of elements, were 0.31 eV off, and 0.11 eV too low on average. Works between other compounds, and the distance, are unchecked. About a fifth of the library was added after this comparison: most of its magnets, ordered alloys and semimetals, every crystal of over 24 atoms, and those with Pr, Nd or a noble gas.", "properties": {"work of separation": {"bar": "missed, with an error in a change of 1.18 J/m², against a bar of 0.45 and 1.44 for predicting no change", "least_change_taken_as_resolved": "1.45 J/m²"}, "contact potential": {"bar": "missed, with an error in a change of 0.41 eV, against a bar of 0.30 and 0.82 for predicting no change", "least_change_taken_as_resolved": "0.45 eV"}}}, "warnings": ["Nothing tests how far the two crystals would react in time, or whether this interface could be grown. Other faces, endings or oxygen contents can give very different values."], "caution": "Some of these results are doubtful; see the notes after them.", "substrate": {"formula": "ZrSi2", "space_group": "Cmcm", "lattice_lengths_A": [3.682, 14.811, 3.664], "face": "(010)", "cells_in_the_ending": 1, "outer_planes_before_relaxing": "Zr, Si at 0.8 Å, Si at 2.3 Å", "on_the_relaxed_bare_face": "each element's outermost atom lies at a depth of 0.0 Å for Si and 1.0 Å for Zr", "bare_work_function_eV": 4.28}, "film": {"formula": "NbC", "space_group": "Fm-3m", "lattice_lengths_A": [4.475, 4.475, 4.475], "face": "(100)", "cells_in_the_ending": 1, "outer_planes_before_relaxing": "NbC, NbC at 2.2 Å", "on_the_relaxed_bare_face": "each element's outermost atom lies at a depth of 0.0 Å for C and 0.1 Å for Nb", "note": "The lattice lengths are the unstrained crystal's, and the bare levels the strained film's.", "bare_work_function_eV": 3.79}, "fit": "5 cells of NbC(100) on 4 of ZrSi₂(010), with [031] along [001], in 54.0 Å² and 108 atoms; the film is strained by +4.1% and +3.6% in the plane and −1.3% along its normal", "values": {"work_of_separation_J_per_m2": 2.38, "shortest_distance_across_A": 2.3, "contact_potential_eV": -0.49}, "standard_errors": {"work_of_separation_J_per_m2": 0.05, "shortest_distance_across_A": 0.2}, "definitions": {"work_of_separation_J_per_m2": "The energy to part the interface into two relaxed slabs, with the film still strained.", "shortest_distance_across_A": "The shortest distance between an atom of the substrate and one of the film.", "contact_potential_eV": "The film's work function less the substrate's, on the bare faces that join.", "standard_errors": "Rough allowances for tied endings or joined cells, a field in a slab, charge in r²SCAN's bands or a semimetal's gap on the k-mesh. They aren't statistical, and leave out the method's own error."}, "search": ["the learned potential PET-MAD, with D3's dispersion, relaxed 30 placings of 3 pairs of endings, and has a work of separation of 2.69 J/m² for this one, against its own bare slabs", "ZrSi₂ ends, before relaxing and in one cell of its face, in Zr, Si at 0.8 Å, Si at 2.3 Å", "NbC ends, before relaxing and in one cell of its face, in NbC, NbC at 2.2 Å"], "other_endings": ["with ZrSi₂ ending in Si, Zr at 0.8 Å, Si₂ at 2.9 Å, the search's own cells rank 0.14 J/m² behind in the same DFT, and that pair was taken no further", "with ZrSi₂ ending in Si₂, Zr at 2.1 Å, Si at 2.9 Å, the search's own cells rank 0.45 J/m² behind in the same DFT, and that pair was taken no further", "another pair of endings ties with the first, in this ranking or in the potential's alone, so its values could have come first"], "bonding": "shortest distance across 2.30 Å (C–Zr, the film's atom first); contacts within 1.17 times their covalent radii and 0.7 Å of both atoms' shortest: C–Zr 11.1 per nm² at 2.30–2.82 Å, Nb–Zr 7.4 per nm² at 2.76–3.30 Å, Nb–Si 3.7 per nm² at 3.12–3.16 Å", "structure": {"cell_A": [[7.327, 0.0, 0.0], [0.0, 7.364, 0.0], [0.0, 0.0, 40.32]], "symbols": "Si Si Zr Si Si Zr Si Si Zr Si Si Zr Si Si Zr Si Si Zr Si Si Zr Si Si Zr Si Si Zr Si Si Zr Si Si Zr Si Si Zr Si Si Zr Si Si Zr Si Si Zr Si Si Zr Nb C Nb C Nb C Nb C Nb C Nb C Nb C Nb C Nb C Nb C Nb C Nb C Nb C Nb C Nb C Nb C Nb C Nb C Nb C Nb C Nb C Nb C Nb C Nb C Nb C Nb C Nb C Nb C Nb C Nb C", "substrate_atoms": 48, "positions_from_the_learned_potential_A": [[0.91, 1.84, 7.18], [2.75, 0.0, 7.18], [2.75, 1.84, 9.36], [0.91, 7.36, 10.1], [2.75, 3.68, 11.66], [0.92, 1.84, 12.45], [0.92, 3.68, 14.59], [2.75, 1.84, 14.59], [2.75, 0.0, 16.72], [0.92, 1.85, 17.51], [2.77, 1.83, 19.05], [0.94, 3.68, 19.8], [0.91, 5.52, 7.18], [2.75, 3.68, 7.18], [2.75, 5.52, 9.36], [0.91, 3.68, 10.1], [2.75, 7.36, 11.66], [0.92, 5.52, 12.45], [0.92, 7.36, 14.59], [2.75, 5.52, 14.59], [2.75, 3.68, 16.73], [0.92, 5.52, 17.53], [2.74, 5.51, 19.08], [0.85, 0.04, 19.71], [4.57, 1.84, 7.18], [6.41, 0.0, 7.18], [6.41, 1.84, 9.36], [4.58, 7.36, 10.1], [6.41, 3.68, 11.66], [4.58, 1.84, 12.45], [4.58, 3.68, 14.59], [6.41, 1.84, 14.59], [6.41, 7.36, 16.72], [4.58, 1.83, 17.51], [6.41, 1.89, 19.04], [4.58, 3.67, 19.76], [4.57, 5.52, 7.18], [6.41, 3.68, 7.18], [6.41, 5.52, 9.36], [4.58, 3.68, 10.1], [6.41, 7.36, 11.66], [4.58, 5.52, 12.45], [4.58, 7.36, 14.59], [6.41, 5.52, 14.59], [6.41, 3.68, 16.73], [4.57, 5.53, 17.53], [6.39, 5.5, 19.06], [4.61, 7.35, 19.79], [4.67, 3.61, 32.95], [5.4, 5.81, 33.14], [5.4, 5.82, 30.85], [4.66, 3.61, 30.92], [4.66, 3.61, 28.68], [5.4, 5.82, 28.68], [5.4, 5.82, 26.45], [4.66, 3.6, 26.47], [4.67, 3.61, 24.24], [5.44, 5.8, 24.23], [5.65, 5.73, 22.12], [4.64, 3.61, 21.99], [6.13, 0.66, 32.95], [6.87, 2.87, 33.14], [6.86, 2.87, 30.85], [6.13, 0.66, 30.92], [6.13, 0.66, 28.68], [6.86, 2.87, 28.68], [6.87, 2.87, 26.45], [6.12, 0.66, 26.47], [6.06, 0.64, 24.29], [6.84, 2.83, 24.23], [6.75, 2.59, 22.11], [6.15, 0.52, 21.88], [1.74, 2.14, 32.95], [2.47, 4.34, 33.14], [2.47, 4.34, 30.85], [1.73, 2.13, 30.92], [1.73, 2.13, 28.68], [2.47, 4.34, 28.68], [2.46, 4.35, 26.45], [1.73, 2.14, 26.48], [1.69, 2.22, 24.3], [2.48, 4.38, 24.25], [2.55, 4.61, 22.15], [1.59, 2.13, 21.93], [3.2, 6.56, 32.95], [3.93, 1.4, 33.14], [3.93, 1.4, 30.85], [3.2, 6.55, 30.92], [3.2, 6.55, 28.68], [3.93, 1.4, 28.68], [3.92, 1.39, 26.45], [3.2, 6.55, 26.48], [3.29, 6.58, 24.3], [3.89, 1.42, 24.24], [3.65, 1.5, 22.14], [3.21, 6.68, 21.94], [0.27, 5.08, 32.95], [1.0, 7.29, 33.14], [1.0, 7.29, 30.85], [0.27, 5.08, 30.92], [0.27, 5.08, 28.68], [1.0, 7.29, 28.68], [1.0, 7.29, 26.5], [0.27, 5.08, 26.48], [0.28, 5.0, 24.29], [1.0, 7.29, 24.36], [1.01, 7.28, 22.4], [0.39, 5.08, 21.93]], "relaxed_positions_A": [[0.91, 1.84, 7.18], [2.75, 0.0, 7.18], [2.75, 1.84, 9.36], [0.91, 7.36, 10.1], [2.75, 3.68, 11.66], [0.92, 1.84, 12.45], [0.92, 3.68, 14.59], [2.75, 1.84, 14.59], [2.75, 0.0, 16.73], [0.93, 1.86, 17.56], [2.78, 1.81, 19.16], [0.91, 3.73, 19.84], [0.91, 5.52, 7.18], [2.75, 3.68, 7.18], [2.75, 5.52, 9.36], [0.91, 3.68, 10.1], [2.75, 7.36, 11.66], [0.92, 5.52, 12.45], [0.92, 7.36, 14.59], [2.75, 5.52, 14.59], [2.75, 3.69, 16.75], [0.95, 5.54, 17.6], [2.73, 5.55, 19.26], [0.81, 0.15, 19.77], [4.57, 1.84, 7.18], [6.41, 0.0, 7.18], [6.41, 1.84, 9.36], [4.58, 7.36, 10.1], [6.41, 3.68, 11.66], [4.58, 1.84, 12.45], [4.58, 3.68, 14.59], [6.41, 1.84, 14.59], [6.41, 7.36, 16.71], [4.57, 1.82, 17.55], [6.4, 1.91, 19.05], [4.57, 3.61, 19.82], [4.57, 5.52, 7.18], [6.41, 3.68, 7.18], [6.41, 5.52, 9.36], [4.58, 3.68, 10.1], [6.41, 7.36, 11.66], [4.58, 5.52, 12.45], [4.58, 7.36, 14.59], [6.41, 5.52, 14.59], [6.41, 3.69, 16.74], [4.55, 5.51, 17.6], [6.42, 5.47, 19.06], [4.71, 7.26, 19.8], [4.87, 3.02, 32.99], [5.6, 5.22, 33.18], [5.6, 5.22, 30.9], [4.87, 3.01, 30.96], [4.87, 3.01, 28.72], [5.6, 5.22, 28.72], [5.61, 5.23, 26.52], [4.87, 3.02, 26.52], [4.91, 3.01, 24.3], [5.62, 5.23, 24.29], [5.76, 5.29, 22.15], [4.8, 3.07, 22.05], [6.33, 0.07, 32.99], [7.07, 2.28, 33.18], [7.07, 2.28, 30.9], [6.33, 0.07, 30.96], [6.33, 0.07, 28.72], [7.06, 2.28, 28.72], [7.06, 2.27, 26.53], [6.33, 0.07, 26.51], [6.34, 0.08, 24.3], [7.04, 2.26, 24.28], [6.93, 2.13, 22.11], [6.34, 0.03, 21.88], [1.94, 1.54, 32.99], [2.67, 3.75, 33.18], [2.67, 3.75, 30.9], [1.94, 1.54, 30.96], [1.94, 1.54, 28.72], [2.67, 3.75, 28.72], [2.67, 3.76, 26.5], [1.93, 1.54, 26.52], [1.84, 1.57, 24.32], [2.68, 3.76, 24.34], [2.72, 3.89, 22.29], [1.78, 1.48, 22.0], [3.4, 5.96, 32.99], [4.14, 0.8, 33.18], [4.14, 0.81, 30.9], [3.4, 5.96, 30.96], [3.4, 5.96, 28.72], [4.13, 0.81, 28.72], [4.13, 0.8, 26.51], [3.41, 5.96, 26.53], [3.51, 5.99, 24.34], [4.12, 0.83, 24.32], [3.85, 0.95, 22.23], [3.5, 6.06, 22.04], [0.47, 4.49, 32.99], [1.21, 6.7, 33.18], [1.2, 6.7, 30.9], [0.47, 4.49, 30.96], [0.47, 4.49, 28.72], [1.2, 6.7, 28.72], [1.2, 6.7, 26.51], [0.47, 4.49, 26.52], [0.42, 4.43, 24.31], [1.19, 6.69, 24.35], [1.36, 6.54, 22.29], [0.54, 4.41, 22.06]], "largest_force_eV_per_A": 0.065}, "notes_on_the_results": {"warnings": ["Alone, the slab of ZrSi₂ has rearranged, moving an atom of Si by 1.7 Å. Its bare levels are that slab's, and the work is measured against it.", "The method joins the film to the table's slab again only where under 0.5 J/m² of work is left, so this joined cell is the search's own, and may not be the lowest. A lower one would have a higher work, and could have another line-up and dipole.", "The comparison with measurements had each search's own bare slabs and joined cell, so it doesn't test a work that is found this way."]}, "run_times": ["structure search with the learned potential PET-MAD and D3 (108 atoms): 108 s on 16 vCPUs (Intel Xeon).", "r²SCAN+rVV10 relaxation of a slab in our DFT code, 8 runs (48 to 108 atoms): 21 to 337 s each on 16 vCPUs (AMD EPYC, Intel Xeon).", "r²SCAN+rVV10 single point of a slab in our DFT code, 7 runs (48 to 108 atoms): 16 to 163 s each on 16 vCPUs (AMD EPYC, Intel Xeon).", "r²SCAN+rVV10 single point of the table's slab in our DFT code (48 atoms): 31 s on 16 vCPUs (AMD EPYC)."]}